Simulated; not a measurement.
{"formula": "Cr5Rh6Ge", "space_group": "Immm", "property": "magnetic ground state among collinear orders", "method": {"name": "r²SCAN", "program": "dft", "known_error": "On metals of V to Ni other than oxides and halides in our tests, it told rightly whether a magnet has a net moment or is an antiferromagnet in 82 of 96, made strong magnets' net moments 14% too large on average, and gave moments to 13 of 22 that have no magnetic order. Its competing phases and elements may have used any of our builds. Put on one zero, their energies agreed within 0.13 meV per atom in nine of ten, but about one magnetic run in fifty ended in another state."}, "notes": ["The moments are spins alone, and a site's is that within a sphere whose radius is about 0.4 of its atom's shortest bond.", "A label such as Cr1 counts that element's sites, in the structure's order.", "Plain r²SCAN's moments in the antiferromagnetic metals that we tested were about right where the measured ones are large, but 1 to 2 μB too high where those are about 2 μB or less. Plain r²SCAN also gives moments, small or large, to many metals that have no magnetic order.", "r²SCAN's large moments on Cr made several metals' volumes over 5% too large in our tests."], "caution": "Some of these results are doubtful; see the notes after them.", "values": {"magnetic_order": "antiferromagnetic", "kind_of_order_is_decided_in_this_method": true, "net_moment_μB_per_formula_unit": 0.0, "site_moments_μB": {"Cr1": [2.88, -2.88], "Cr2": [2.7, -2.7], "Cr3": [2.92, -2.92], "Ge": [0.04, -0.04]}, "list_of_orders": [{"order": "the ground state's order (spins opposed in all of the Cr1–Cr3 pairs at 2.68 Å, all of the Cr2–Cr3 pairs at 2.75 Å and none at 3.52 Å)", "energy_meV_per_magnetic_atom": -334}, {"order": "spins opposed in all of the Cr1–Cr3 pairs at 2.68 Å, all of the Cr2–Cr3 pairs at 2.75 Å and all at 3.52 Å", "energy_meV_per_magnetic_atom": -228}, {"order": "spins opposed in half of the Cr1–Cr3 pairs at 2.68 Å, all of the Cr2–Cr3 pairs at 2.75 Å and none at 3.52 Å", "energy_meV_per_magnetic_atom": -225}, {"order": "parallel spins", "energy_meV_per_magnetic_atom": 0}]}, "structure": {"cell": {"a": 3.961, "b": 6.999, "c": 11.794}, "sites": [["Cr", "2a", 0, 0, 0], ["Cr", "4i", 0, 0, 0.3156], ["Cr", "4j", 0.5, 0, 0.1534], ["Rh", "4h", 0, 0.2223, 0.5], ["Rh", "8l", 0, 0.2641, 0.1667], ["Ge", "2d", 0.5, 0, 0.5]], "relaxed_in": "r²SCAN", "starting_structure": "a calculated one from the Alexandria database"}, "ground_state": {"method": "r²SCAN", "program": "dft", "energy_above_hull_meV_per_atom": 0}, "notes_on_the_results": {"notes": ["By their coarse meshes of k-points, the list's energies can be several meV off.", "Spins are opposed in all of the Cr1–Cr3 pairs at 2.68 Å and in all of the Cr2–Cr3 pairs at 2.75 Å. The spins form alternating (100) layers, 2.0 Å apart.", "This is the lowest state found from 34 collinear starts. The list's distances and energies, per Cr, are from rougher runs with fewer k-points, on one structure close to the final one. With the two compared states relaxed and with the full k-points, this state lies 226 meV per Cr below parallel spins. The list leaves out further states, from −195 up."]}}